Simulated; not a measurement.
{"formula": "Cu3Mn2F12·12H2O", "space_group": "P-1", "property": "effective masses", "method": {"name": "r²SCAN+U without spin–orbit coupling or phonons, as the bare bands' conductivity masses, averaged over each edge's carriers at 300 K", "program": "The DFT code and BoltzTraP2 26.3.1"}, "notes": ["A carrier's mass is the harmonic mean over directions.", "The distance to the next band is the least at one k-point, among the states within 0.1 eV of the edge.", "A density-of-states mass is that of one band with both spins which would hold as many carriers.", "The moments are held in their order, which a real crystal may have lost at 300 K. Another order, even of nearly the same energy, can halve or double a heavy mass.", "Values are capped at 50 mₑ. A heavier mass is only rough, and the interpolation's noise can make it far too light.", "These masses can depend strongly on the U, and with the same U two codes differed by a quarter in one of our tests. Real carriers in such a crystal may hop as small polarons, which are left out.", "Coordinates of k are in the reciprocal axes of the conventional cell.", "The remaining notes are on the crystal's structure and ground state.", "r²SCAN+U can choose the wrong magnetic order, or give one to a crystal that really has none."], "caution": "Some of these results are doubtful; see the notes after them.", "values": {"electron_mass_mₑ": "over 50", "electron_masses_by_direction_mₑ": {"at 7° from [1−10]": 45, "at 8° from c": "over 50", "at 8° from [110]": "over 50"}, "electron_density_of_states_mass_mₑ": 11, "effective_density_of_conduction_states_at_300_K_per_cm3": 9.7e+20, "conduction_bottom_at": "zone-boundary point k = (0.5, 0.5, 0.5)", "distance_to_the_next_conduction_band_of_its_spin_eV": 0.1, "distance_to_the_conduction_bottom_of_the_other_spin_eV": 2.17, "hole_mass_mₑ": 5.2, "hole_masses_by_direction_mₑ": {"at 2° from c": 2.1, "at 15° from b": 18, "at 15° from the normal to the bc plane": 25}, "hole_density_of_states_mass_mₑ": 4.8, "effective_density_of_valence_states_at_300_K_per_cm3": 2.6e+20, "valence_top_at": "Γ", "distance_to_the_next_valence_band_of_its_spin_eV": 0.0, "distance_to_the_valence_top_of_the_other_spin_eV": 0.78}, "structure": {"cell": {"a": 7.455, "b": 7.535, "c": 8.091, "alpha": 89.66, "beta": 88.44, "gamma": 86.76}, "sites": [["Cu", "1a", 0, 0, 0], ["Cu", "1e", 0.5, 0.5, 0], ["Cu", "1f", 0.5, 0, 0.5], ["Mn", "1d", 0.5, 0, 0], ["Mn", "1g", 0, 0.5, 0.5], ["O", "2i", 0.0341, 0.2321, 0.1033], ["O", "2i", 0.0749, 0.0995, 0.7856], ["O", "2i", 0.2481, 0.966, 0.4496], ["O", "2i", 0.2561, 0.5142, 0.9071], ["O", "2i", 0.425, 0.5964, 0.2144], ["O", "2i", 0.4815, 0.2431, 0.4144], ["H", "2i", 0.0168, 0.2153, 0.7585], ["H", "2i", 0.022, 0.2261, 0.2272], ["H", "2i", 0.1571, 0.2657, 0.0802], ["H", "2i", 0.2067, 0.1098, 0.7755], ["H", "2i", 0.1649, 0.0712, 0.4392], ["H", "2i", 0.1801, 0.8796, 0.5126], ["H", "2i", 0.1677, 0.6118, 0.9316], ["H", "2i", 0.2573, 0.499, 0.7868], ["H", "2i", 0.2957, 0.6013, 0.2433], ["H", "2i", 0.3968, 0.3269, 0.4724], ["H", "2i", 0.4506, 0.2452, 0.2968], ["H", "2i", 0.4687, 0.7168, 0.2278], ["F", "2i", 0.0039, 0.235, 0.4128], ["F", "2i", 0.0873, 0.582, 0.2941], ["F", "2i", 0.2305, 0.4553, 0.5755], ["F", "2i", 0.2834, 0.902, 0.0274], ["F", "2i", 0.4029, 0.2217, 0.1009], ["F", "2i", 0.4218, 0.1033, 0.7707]], "relaxed_in": "r²SCAN+U (U = 1.7 eV on Mn)", "starting_structure": "a measured one from the Crystallography Open Database"}, "ground_state": {"method": "r²SCAN+U", "program": "dft", "energy_above_hull_meV_per_atom": 0, "magnetic_order": "ferrimagnetic", "kind_of_order_is_decided_in_this_method": false}, "notes_on_the_results": {"notes": ["Electrons, whose edge lies at the zone-boundary point k = (0.5, 0.5, 0.5): 45.1 mₑ at 7° from [1−10], 110 at 8° from c and 450 at 8° from [110], with a harmonic mean of 91. Their density-of-states mass, that of one band with both spins which would hold as many carriers as all their valleys do, is 11.5 mₑ. At the edge's own wavevector, the next band of its spin lies 0.14 eV higher. Among the states within 0.1 eV of the edge, that vertical distance falls to about 0.10 eV. The other spin's edge lies about 2.17 eV higher.", "HSE06 puts the conduction bottom at zone-boundary point k = (0.5, 0.5, 0), so the electrons' masses may differ from these.", "The gap of these bands, 1.42 eV, is well under HSE06's, 3.70, but HSE06 can overstate the gaps of such compounds, so either may be the nearer.", "The remaining notes are on the crystal's structure and ground state.", "The magnetic order is undecided, since the lowest states are too close to rank with confidence.", "The gap depends on the order: in r²SCAN+U and on the same k-points, another state, with opposed spins and no net moment, has a gap that is 0.10 eV wider.", "The crystal has moments on Cu, which has no U, and in our tests on such compounds the gap in r²SCAN+U was typically a third of HSE06's."], "on_the_method": {"known_error": "We have no test on magnets or on bands as narrow as its electrons' and holes', whose masses depend strongly on the functional and the U, and whose real carriers often hop as small polarons."}}, "run_times": {"this_property": ["r²SCAN+U single point with band energies, 5 runs (53 atoms, 90 k-points, spin-polarised): from 61 s (bands at 64 k-points) to 3.2 min (bands at 320 k-points) on 16 vCPUs (AMD EPYC), summing to 11 min.", "BoltzTraP2, band interpolation and Boltzmann transport (53 atoms, 8 bands, 543 irreducible k-points): 6 s on 4 vCPUs (Intel Xeon).", "Together these used 3.0 vCPU-hours."]}}